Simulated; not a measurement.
{"formula": "La4FeOS6", "space_group": "Cm", "property": "relaxed structure and formation energy", "method": {"name": "r²SCAN", "program": "dft", "known_error": "On compounds other than oxides and halides in our tests, it missed measured formation enthalpies by 0.06 eV per atom and volumes by 1.6% on average. Its competing phases and elements may have used any of our builds. Put on one zero, their energies agreed within 0.13 meV per atom in nine of ten, but about one magnetic run in fifty ended in another state."}, "notes": ["The hull is built from a list of measured and predicted phases of these elements, in the same method. Most of those were relaxed by a learned potential and then loosely by DFT, which in a few left the potential's cell as it was.", "In our tests the cohesive energies of 22 transition metals missed by 0.4 eV per atom on average, and a compound carries its elements' errors in proportion.", "A label such as La1 counts that element's sites, in the structure's order.", "Its gap is called direct or indirect in the zone of the magnetic cell, which is twice as large as the crystal's primitive cell and folds its bands.", "r²SCAN can choose the wrong magnetic order, or give one to a crystal that really has none."], "caution": "Some of these results are doubtful; see the notes after them.", "structure": {"cell": {"a": 16.492, "b": 9.458, "c": 7.016, "beta": 90.97}, "sites": [["La", "2a", 0, 0, 0], ["La", "2a", 0.1359, 0, 0.4695], ["La", "2a", 0.4616, 0, 0.9712], ["La", "2a", 0.6015, 0, 0.508], ["La", "4b", 0.2023, 0.2023, 0.0076], ["La", "4b", 0.3981, 0.2065, 0.5015], ["Fe", "2a", 0.794, 0, 0.2686], ["Fe", "2a", 0.799, 0, 0.9167], ["O", "2a", 0.1337, 0, 0.1265], ["O", "2a", 0.466, 0, 0.6257], ["S", "2a", 0.2701, 0, 0.7287], ["S", "2a", 0.329, 0, 0.2287], ["S", "2a", 0.6667, 0, 0.9134], ["S", "2a", 0.9238, 0, 0.3778], ["S", "4b", 0.0322, 0.298, 0.2272], ["S", "4b", 0.0666, 0.2015, 0.7233], ["S", "4b", 0.2332, 0.3055, 0.3955], ["S", "4b", 0.3675, 0.3001, 0.896]], "relaxed_in": "r²SCAN", "before_relaxation": {"source": "a guess, made by putting other elements into another crystal's structure, and relaxing or resizing it with learned potentials", "space_group": "P3m1", "cell": {"a": 9.481, "c": 7.036}, "sites": [["La", "1a", 0, 0, 0], ["La", "1b", "1/3", "2/3", 0.4958], ["La", "3d", 0.4682, 0.5318, 0.0302], ["La", "3d", 0.8638, 0.1362, 0.5314], ["Fe", "1c", "2/3", "1/3", 0.3142], ["Fe", "1c", "2/3", "1/3", 0.9266], ["O", "1a", 0, 0, 0.6532], ["O", "1b", "1/3", "2/3", 0.1521], ["S", "3d", 0.1352, 0.8648, 0.255], ["S", "3d", 0.1989, 0.8011, 0.7512], ["S", "3d", 0.5368, 0.4632, 0.4178], ["S", "3d", 0.8009, 0.1991, 0.9294]]}}, "values": {"formation_energy_eV_per_atom": -2.368, "energy_above_hull_meV_per_atom": 26, "cohesive_energy_eV_per_atom": 5.78, "band_gap_eV": 0.49, "gap_is_direct": false, "least_direct_gap_eV": 0.53, "density_g_per_cm3": 4.98, "volume_Å3_per_atom": 22.8, "magnetic_order": "antiferromagnetic", "kind_of_order_is_decided_in_this_method": true, "net_moment_μB_per_formula_unit": 0.0, "dimensions_of_bonding": 3, "is_polar": true, "nearest_neighbours_Å": {"Fe–S": 2.18, "La–O": 2.36, "La–S": 2.84}, "neighbours": {"La1 and La5": "1 O at 2.36 to 2.38 Å, 7 S at 2.93 to 3.35 Å and 1 Fe at 3.30 to 3.36 Å", "La2": "1 O at 2.41 Å and 5 S (1 at 2.84, 2 at 2.86 and 2 at 3.35 Å) [2 more S at 3.55 to 3.63 Å]", "La3": "1 O at 2.43 Å and 7 S (3 at 2.86 and 4 at 3.27 to 3.56 Å) [2 more S at 3.75 Å]", "La4 and La6": "1 O at 2.40 to 2.41 Å and 7 S at 2.94 to 3.30 Å", "Fe1": "3 S (1 at 2.26 and 2 at 2.28 Å) and 1 Fe at 2.47 Å [FeS₃, with angles of 107°]", "Fe2": "3 S (1 at 2.18 and 2 at 2.21 Å), 1 Fe at 2.47 Å and 3 La (2 at 3.30 and 1 at 3.36 Å)", "O1": "4 La (1 at 2.36, 2 at 2.38 and 1 at 2.41 Å)", "O2": "4 La (1 at 2.40, 2 at 2.41 and 1 at 2.43 Å)", "S1": "6 La at 2.84 to 3.56 Å", "S2": "5 La (1 at 2.86, 2 at 2.95 and 2 at 3.21 Å)", "S3 and S7": "1 Fe at 2.18 to 2.28 Å and 4 La (3 at 2.93 to 3.02 and 1 at 3.35 to 3.41 Å)", "S4": "1 Fe at 2.26 Å and 3 La (2 at 2.94 and 1 at 2.95 Å)", "S5 and S6": "5 La at 2.86 to 3.35 Å", "S8": "1 Fe at 2.21 Å and 4 La at 2.96 to 3.27 Å"}, "shortest_distances_of_other_pairs_Å": {"La–La": 3.83}, "lowest_mixture_of_other_formulas": [{"formula": "La10OS14", "space_group": "I4_1/acd", "share_of_atoms": 0.521, "formation_energy_eV_per_atom": -2.622, "structure_is_from": "the Materials Project"}, {"formula": "La2OS2", "space_group": "P2_1/c", "share_of_atoms": 0.312, "formation_energy_eV_per_atom": -2.997, "structure_is_from": "the Materials Project"}, {"formula": "FeS", "space_group": "P4/nmm", "share_of_atoms": 0.167, "formation_energy_eV_per_atom": -0.55, "structure_is_from": "the Materials Project"}], "energy_above_that_mixture_meV_per_atom": 26}, "notes_on_the_results": {"notes": ["DFT reaches this structure both by itself and after a learned potential has taken the relaxation's first steps. No distortion of lower symmetry was looked for, except any that an order of spins or orbitals brings, so the crystal may be unstable against one.", "The crystal's relaxation began in space group P3m1 with 24 atoms in the primitive cell, and didn't keep that symmetry.", "Through its 1 O and 5 to 7 S, each La shares faces with 0 to 4 La, edges with 6 to 9 La and 0 to 1 Fe, and corners with 1 to 7 La and 1 to 3 Fe. Through its 3 S, Fe1 shares edges with 3 La, and corners with 5 La. Through its 3 S, Fe2 shares edges with 3 La, and corners with 6 La.", "The formation energy is relative to double hcp La, ferromagnetic bcc Fe, O₂ molecules and orthorhombic S₈.", "Another structure of this formula, one built by analogy with a form of Nd₄FeOS₆, in space group P3m1, is level with the crystal, and has nearly the same volume.", "Without a U, the gap in r²SCAN of a compound with moments on an open d shell can be several times too narrow."]}, "run_times": {"relaxation_and_ground_state": ["The learned potential PET-OMat, first guess at the structure, which DFT may not use (24 atoms): 10 s on 4 vCPUs (AMD EPYC).", "r²SCAN single point, 3 runs (24 atoms, 36 k-points, spin-polarised): from 96 s (light settings) to 2.3 min on 4 vCPUs (AMD EPYC), summing to 6.1 min.", "r²SCAN single point, 6 runs (spin-polarised): from 54 s (24 atoms, 150 k-points, light settings) to 1.7 min (24 atoms, 189 k-points) on 16 vCPUs (AMD EPYC), summing to 8.0 min.", "r²SCAN relaxation, 4 runs (24 atoms, spin-polarised): from 2.0 min (96 k-points, 2 steps) to 7.6 min (96 k-points, 8 steps) on 16 vCPUs (AMD EPYC), summing to 16 min.", "r²SCAN single point, 16 runs: from 20 s (24 atoms, 150 k-points, light settings) to 3.7 min (48 atoms, 48 k-points, spin-polarised) on 16 vCPUs (AMD EPYC), summing to 22 min.", "r²SCAN relaxation, 3 runs (spin-polarised): from 64 s (24 atoms, 32 k-points, 8 steps) to 1.7 min (48 atoms, 16 k-points, 6 steps) on 16 vCPUs (AMD EPYC), summing to 4.2 min.", "r²SCAN single point with band energies, 2 runs (48 atoms, 48 k-points, spin-polarised): 3.9 min (bands at 26 k-points) and 6.0 min (bands at 65 k-points) on 16 vCPUs (AMD EPYC).", "Together these used 16 vCPU-hours."]}}